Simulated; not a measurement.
{"formula": "Sr3AgO4", "space_group": "P4/mmm", "property": "orbital make-up of the electronic states", "method": {"name": "r²SCAN, with Löwdin's projections of the states", "program": "our DFT code", "known_error": "In our tests on 61 crystals, our DFT code and VASP agreed within 0.05 eV on a centre and 1 point on a share nine times in ten, but another choice of orbitals often changes a share by 10 to 60% of itself, and typically moves a centre by 0.1 eV, or by 0.3 for an early metal's d and 0.7 for a metal's p."}, "notes": ["Our DFT code projects the states on free atoms' orbitals, made orthogonal by Löwdin's method, and our own script averages over energy, so counts and shares are approximate.", "A shell's centre is the mean energy of the middle 80% of its filled states, over all its element's atoms, and its marks are the means around their 10% and 90% points. Its count includes its share of the bonds, so a formally empty shell has one too.", "What a shell has below the lowest energy that is counted, as in the 2s bands of N, O and F, is left out, so its count can be short.", "Energies are from the Fermi level, and states are counted down to −12 eV. A shell may have gaps between its marks, so its centre is a mean and needn't be a level. Weight in a distant band can pull a mark far out, and the centre too.", "Densities of states are of both spins, and are converged to about 5%, except beside narrow peaks and in dips. Those at the Fermi level are averaged over about 0.1 eV, so beside a steep edge they take in its tail.", "The rest of the states lies in shells that aren't named, such as most elements' outer s, or in no orbital, as between the atoms. Most metals' empty p shells aren't projected on, so their neighbours' counts and shares take in part of that weight.", "The empty d shell of Sr is projected on for the shares, and not for the counts.", "The d shell of Sr is wide enough to take in part of the neighbours' states, so its weight at the Fermi level can be too high.", "The remaining notes are on the crystal's structure and ground state.", "Without a U, r²SCAN can turn an insulating oxide or halide with moments into a metal.", "r²SCAN can give a metal moments that are too large, or that the real one lacks, and can choose the wrong order."], "caution": "The crystal's structure or ground state is in some doubt; see the notes after the results.", "structure": {"cell": {"a": 3.603, "c": 9.933}, "sites": [["Ag", "1a", 0, 0, 0], ["Sr", "1b", 0, 0, 0.5], ["Sr", "2h", 0.5, 0.5, 0.2355], ["O", "1c", 0.5, 0.5, 0], ["O", "1d", 0.5, 0.5, 0.5], ["O", "2g", 0, 0, 0.238]], "relaxed_in": "r²SCAN", "starting_structure": "a calculated one from the Alexandria database"}, "values": {"filled_shells": {"Ag 4d": {"electrons_per_atom": 9.6, "centre_eV": -3.23, "lower_mark_eV": -4.1, "upper_mark_eV": -1.4}, "O 2p": {"electrons_per_atom": 5.2, "centre_eV": -1.75, "lower_mark_eV": -3.4, "upper_mark_eV": -0.9}}, "states_at_the_fermi_level_per_eV_per_atom": 0.1, "mean_states_per_eV_per_atom_in_ranges_from_the_fermi_level": {"−1.5 to 0 eV": 0.82, "−0.3 to 0 eV": 0.1, "0 to 0.3 eV": 0.13, "0 to 1.5 eV": 0.083}, "shares_at_the_fermi_level_percent": {"O 2p": 65, "Ag 4d": 29, "Sr 4d": 2, "the rest": 4}, "states_at_the_fermi_level_per_eV_per_atom_of_its_element": {"Ag 4d": 0.24, "Sr 4d": 0.006, "O 2p": 0.13}}, "ground_state": {"method": "r²SCAN", "program": "our DFT code", "energy_above_hull_meV_per_atom": 98, "magnetic_order": "antiferromagnetic", "kind_of_order_is_decided_in_this_method": false}, "notes_on_the_results": {"notes": ["Within 1.5 eV of the Fermi level the density of states, per eV and atom and averaged over about 0.1 eV, is highest (1.68) at −1.20 eV. It stays above half of that from −2.63 to −0.78 eV, which reaches beyond those 1.5 eV. Within 1.5 eV of the Fermi level it is lowest (0.000) at the upper end of that range.", "The remaining notes are on the crystal's structure and ground state.", "The magnetic order is undecided, since the lowest states are too close to rank with confidence.", "Its largest moments lie on anions, and r²SCAN could have missed a gap that needs a distortion, or an order of the orbitals or charges."]}, "run_times": {"this_property": ["Our DFT code, r²SCAN single point with density of states, 2 runs (16 atoms, 300 k-points, 1,296-point k-mesh for the density of states, spin-polarised): 39 s each on 16 vCPUs (AMD EPYC).", "Of these, the runs added for the analysis of the shells (methods run: r²SCAN) used 10 vCPU-minutes.", "Of these, the runs added for the analysis of the Fermi level (methods run: r²SCAN) used 10 vCPU-minutes.", "A calculation may also rest on runs that weren't added for it."]}}